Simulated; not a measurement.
{"formula": "Ca2PdAg6", "space_group": "C2/m", "property": "optical response and colour of a metal", "method": {"name": "r²SCAN", "program": "dft", "known_error": "In our tests on 21 metals, its reflectance near 633 nm missed the measured one by 4 percentage points in the median, but by 19 to 28 in copper, TiN and AuAl₂, and in an earlier test by 38 in VN."}, "notes": ["The spectrum is that of independent particles, without local fields or spin–orbit coupling. The free electrons' damping isn't calculated, but taken as 0.1 eV. The transitions between bands are smeared by 0.1 eV, and their lifetimes, which would smooth peaks and dips, are left out.", "A reflectance is a flat surface's at normal incidence, and the colour is that of its mirror reflection in daylight. They and ε are means over polarisations. The film is free-standing and has that mean ε, and the sunlight is AM1.5G. The sphere is far smaller than the wavelength, and a value for a range is a mean over photon energy.", "r²SCAN puts the filled d bands of Ag too high, so any transitions from them begin too low, in a true metal by some tenths of an eV.", "The lowest plasmon is taken as the first energy at which ε₁ rises through zero with an ε₂ under 2, or under 5 if that zero is sharp. The strongest peak of energy loss can lie far higher."], "values": {"unscreened_plasma_energy_of_free_electrons_eV": 5.49, "least_unscreened_plasma_energy_over_polarisations_eV": 5.12, "polarisation_of_plasmon_and_onset": "in the direction in which the crystal conducts best", "lowest_plasmon_eV": 7.77, "interband_onset_eV": null, "reflectance_percent": {"450 nm": 56, "550 nm": 73, "633 nm": 79, "650 nm": 79}, "permittivity_at_633_nm": {"ε1": -13, "ε2": 7.3}, "interband_ε2": {"0.5 eV": 63, "0.75 eV": 57, "1 eV": 31, "1.25 eV": 20, "1.5 eV": 15, "2 eV": 6.5, "3 eV": 4.0, "5 eV": 4.8}, "plasmonic_quality_−ε1/ε2_at_633_nm": 1.8, "colour_CIELAB": {"L*": 88, "a*": -1, "b*": 14, "C*": 14}, "sunlight_absorbed_by_an_opaque_piece_percent": 25, "daylight_through_a_10_nm_film_percent": 48, "width_of_hyperbolic_range_eV": 0.0, "absorption_of_a_small_sphere_in_water_um2_per_um3": {"400 to 700 nm": 41, "700 to 1350 nm": 3.4}, "mean_interband_ε2_from_800_to_2500_nm": 36}, "structure": {"cell": {"a": 14.344, "b": 4.741, "c": 5.429, "beta": 101.46}, "sites": [["Ca", "4i", 0.4203, 0, 0.1951], ["Pd", "2a", 0, 0, 0], ["Ag", "4i", 0.0968, 0, 0.4742], ["Ag", "4i", 0.2006, 0, 0.0651], ["Ag", "4i", 0.296, 0, 0.6324]], "relaxed_in": "r²SCAN", "starting_structure": "a calculated one from the Alexandria database"}, "ground_state": {"method": "r²SCAN", "program": "dft", "energy_above_hull_meV_per_atom": 89, "magnetic_order": "none"}, "notes_on_the_results": {"notes": ["The free electrons' plasma energy is 5.49 eV (5.9 at 36° from c, 5.4 along b and 5.1 at 47° from a). The plasmon is given for light polarised in the direction in which the crystal conducts best. That polarisation's ε₁ first rises through zero at 3.71 eV, but with an ε₂ of 3.7 that is too damped to count as a plasmon. With such a loss a zero counts only if its width is under a fifth of its energy, and this one's width is 1.99 eV. The lowest zero that is sharp, or has little loss, is the plasmon at 7.77 eV.", "Up to 8 eV, the mean ε₂ of the transitions between bands has a local peak of 5.3 at 4.8 eV. For light polarised in the direction in which the crystal conducts best, the ε₂ of the transitions between bands is already over 1 at 0.3 eV, the lowest energy that is looked at, so no onset is given. A clear window, in which it stays under 1 just above the plasmon, is looked for only where the plasmon lies under 5 eV.", "At 633 nm, depending on the polarisation, the reflectance runs from 77 to 82%, a contrast of 5 points.", "Between 0.5 and 5 eV, a small sphere of it in water absorbs with its most prominent peak at 3.24 eV, where its cross-section for each volume is 78 μm² per μm³ and ε is −3.1 + 3.8i for the polarisation that absorbs most. The sphere's plasmon needs ε₁ near −3.5 and a small ε₂.", "From 3.45 eV to 4.94 eV, ε₁ is negative for one polarisation and positive for another, and that is the widest of several such stretches. But to count as hyperbolic it has to be larger in size than ε₂ in both, and no such range is 0.05 eV wide. Within that stretch it comes nearest at 3.67 eV, where ε is −1.5 + 3.8i at 35° from a and 1.2 + 3.2i along b."]}, "run_times": {"this_property": ["r²SCAN single point with independent-particle optics (9 atoms, 360 k-points, 146 bands, k·p interpolation between the k-points): 2.4 min on 4 vCPUs (AMD EPYC)."]}}